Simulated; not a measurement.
{"formula": "Na3Rh3TiS8", "space_group": "R-3m", "property": "band gap", "method": {"name": "HSE06, without phonons or spin–orbit coupling, but for the values that name the coupling", "program": "dft", "known_error": "In our tests on 13 compounds of Ru, Rh or Os without moments, to which it gave under 2.3 eV, HSE06's gap was always wider than the measured one, by 0.35 eV on average."}, "notes": ["Coordinates of k are in the reciprocal axes of the conventional cell."], "values": {"band_gap_eV": 1.78, "gap_type": "direct", "valence_top_at": "zone-boundary point k = (0, 0.5, 1)", "conduction_bottom_at": "zone-boundary point k = (0, 0.5, 1)", "least_direct_gap_eV": 1.78, "band_gap_with_spin_orbit_eV": 1.78}, "structure": {"cell": {"a": 7.063, "c": 19.602}, "sites": [["Na", "9d", 0.5, 0, 0.5], ["Rh", "9e", 0.5, 0, 0], ["Ti", "3a", 0, 0, 0], ["S", "6c", 0, 0, 0.2709], ["S", "18h", 0.1636, 0.8364, 0.5999]], "relaxed_in": "r²SCAN", "starting_structure": "a calculated one from the Alexandria database"}, "ground_state": {"method": "r²SCAN", "program": "dft", "energy_above_hull_meV_per_atom": 35, "band_gap_eV": 0.73, "magnetic_order": "none"}, "notes_on_the_results": {"notes": ["Spin–orbit coupling doesn't change the gap in r²SCAN on this structure, and so is taken not to change HSE06's."]}, "run_times": {"this_property": ["HSE06 single point with band energies (15 atoms, 4×4×4 k-mesh, bands at 1 k-point): 35 s on 16 vCPUs (Intel Xeon).", "r²SCAN+SOC single point with band energies (15 atoms, 4×4×4 k-mesh, with a search for the band edges over many further k-points): 19 s on 16 vCPUs (Intel Xeon).", "Together these used 14 vCPU-minutes.", "Of these, the runs added for a study of the band edges with spin–orbit coupling (methods run: r²SCAN+SOC) used 5.1 vCPU-minutes.", "A calculation may also rest on runs that weren't added for it."]}}